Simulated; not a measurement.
{"step": "cyclo[CH(O)CHCH2CH2CHCH]* + O* → cyclo[CH(O)CHCH2CHCHCH]* + OH*", "face": "Rh(211)", "about": "Part of a network of reactions for the thermal atomic layer deposition of Rh on itself. The slab was cut from the crystal at rev-vdW-DF2's lattice (a = 3.811 Å), and is 8.4 Å thick, with its lowest 50% of atoms held. It has (111) terraces three atoms wide, between (100) steps. In rev-vdW-DF2's tests of this slab with Cl, CO and an adatom, a finer k-mesh than the energies' moved an energy of adsorption by up to 0.02 eV (1.3%), a wider cell (where the site was the same) by 0.006 eV (0.4%), and more held layers by 0.03 eV (1.7%), where the percentages are of those energies' mean size. The clean slab has no moment in rev-vdW-DF2, but r²SCAN+rVV10 has a magnetic state that is 2 meV an atom lower, which isn't used.", "method": "Plane-wave PAW DFT in our DFT code. rev-vdW-DF2 made the structures and vibrations, from starts that learned potentials proposed, and r²SCAN+rVV10, optB88-vdW and RPBE are single points on those structures. optB88-vdW is close kin to rev-vdW-DF2, so their agreement shows little, and RPBE has no dispersion, so it binds large fragments too weakly. A star marks what is adsorbed. Each fragment is alone in its cell on a clean face, where a film that grows is crowded and rough. Energies are electronic, with no zero-point energy unless they say so. The slab is Rh72, with its lowest 36 atoms held, in a cell of 1.07 nm² by 25 Å, with a dipole correction. Its k-mesh is 2×2 shifted for structures and 3×3 for energies, which are extrapolated from a Gaussian smearing of 0.2 eV. Each energy had a search for lower electronic states. rev-vdW-DF2's also tested for a magnet, and the other methods have spin only where it found one. Wavenumbers are with the slab held still, so by the reduced mass the stretch of a bond to one of its atoms is too low, by up to about half where that atom is much the lighter. Reactants and products are each at their lowest found, and apart, from runs that aren't among those timed here. Atoms count as bonded within 1.22 times the sum of their covalent radii plus 0.1 Å, and hollows of different stacking aren't told apart.", "search": "The learned potential PET-MAD began 18 scans and 40 guesses with the bonds half made, and refined the lowest, which it also tried at 24 other places. Another learned potential climbed from 32 copies of the lowest tops. DFT tried 3 of the lowest paths, and a lower one may exist. Moves between sites and conformers are taken to be faster than the step. One calculator jumped between all these structures, which is the likely cause of any warning on its trajectory's energy.", "known_errors": ["Against 15 barriers of small molecules on Ru, Rh, Ir and NiAl, derived from measurements (three are those of functionals that match molecular beams, one of them RPBE), the mean absolute error was 0.41 eV (46% of the mean size) in rev-vdW-DF2, 0.50 (55%) in r²SCAN+rVV10, 0.35 (39%) in optB88-vdW and 0.16 (18%) in RPBE. On average rev-vdW-DF2 put the 7 from the gas 0.56 eV (77%) too low, the 5 splittings on the surface 0.29 eV (31%) too low and the 3 recombinations 0.28 eV (22%) too high. In rev-vdW-DF2, 29 differences between them of over 0.2 eV (0.87 on average) were 58% off, and 86% had the right sign. So rev-vdW-DF2 missed our pass mark (0.2 eV and 25%, with differences under 50% off and 85% right in sign). RPBE met it. Trends between faces are barely tested. No measured case had a halogen, a precursor or a large ligand, or was on Mo or a silicide.", "A random 162 steps were searched again on PET-MAD alone, about three times as hard and from another seed. In rev-vdW-DF2 its top was over 0.1 eV lower (about 14% of a typical barrier) in 24, and that much higher in 11. Only 10 of the lower ones were converged saddles that lead to the products, and those were at most 0.5 eV lower.", "As a test of the program alone, VASP made r²SCAN+rVV10 single points on the same structures for 1099 steps of smaller fragments without spin. Its barriers differed from our DFT code's by a mean 0.004 eV (0.6% of their mean size), and by at most 0.03."], "outcome": "The top is a saddle that was converged on DFT's forces, with a negative curvature along its mode. DFT relaxations from its two sides gave the structures before and after it. Those could stop at 0.05 eV/Å, so either may be a shelf and no true minimum.", "top_above_the_reactants_eV": {"rev-vdW-DF2": 0.97, "r²SCAN+rVV10": 1.01, "optB88-vdW": 1.01, "RPBE": 1.25, "range": "0.28 eV, 26% of their mean size (0.04 eV without RPBE)"}, "reaction_energy_eV": {"rev-vdW-DF2": -0.66, "r²SCAN+rVV10": -0.74, "optB88-vdW": -0.63, "RPBE": -0.55, "range": "0.19 eV, 29% of their mean size (0.11 eV without RPBE)", "signs": "agree"}, "rates": {"about": "By transition-state theory, at kT/h over the highest in free energy of the top and the two sides, with no tunnelling, diffusion or count of equivalent paths. Where two fragments meet, a constant is per site, and is to be multiplied by both coverages. The adsorbate's atoms vibrate harmonically on a rigid slab, with imaginary modes and those under 50 cm⁻¹ raised to that, which understates the entropy of what is loosely bound.", "°C": [200, 300, 400], "forward": {"rev-vdW-DF2_zero_point_change_to_the_top_eV": -0.16, "rev-vdW-DF2_prefactor_over_the_top_at_300_°C_per_s": "3.1e+12", "log10_rate_constant_per_s": {"rev-vdW-DF2": [3.8, 5.4, 6.5], "r²SCAN+rVV10": [3.3, 5.0, 6.2], "optB88-vdW": [3.4, 5.0, 6.2], "RPBE": [0.8, 2.9, 4.4], "range": [3.0, 2.5, 2.1], "range_without_RPBE": [0.5, 0.4, 0.3]}}, "backward": {"rev-vdW-DF2_zero_point_change_to_the_top_eV": -0.16, "rev-vdW-DF2_prefactor_over_the_top_at_300_°C_per_s": "2.4e+12", "log10_rate_constant_per_s": {"rev-vdW-DF2": [-3.3, -0.6, 1.4], "r²SCAN+rVV10": [-4.6, -1.7, 0.5], "optB88-vdW": [-3.4, -0.7, 1.3], "RPBE": [-5.1, -2.1, 0.1], "range": [1.8, 1.5, 1.3], "range_without_RPBE": [1.3, 1.1, 0.9]}}}, "in_rev-vdW-DF2": {"apart": {"cyclo[CH(O)CHCH2CH2CHCH]*": "O to 1 Rh; C to 1 Rh (×3)", "O*": "O to 2 Rh", "OH*": "O to 2 Rh", "cyclo[CH(O)CHCH2CHCHCH]*": "O to 1 Rh; C to 1 Rh (×3); C to 2 Rh"}, "along_the_path": {"before": {"eV_against_the_top_on_the_structures_mesh": -0.91, "parting_C8–H10_Å": 1.1, "forming_H10–O16_Å": 2.17, "bonded": "O to 2 Rh (×2); C to 1 Rh (×3)"}, "top": {"eV_against_the_top_on_the_structures_mesh": 0.0, "parting_C8–H10_Å": 1.41, "forming_H10–O16_Å": 1.2, "bonded": "O to 2 Rh (×2); C to 1 Rh (×3)"}, "after": {"eV_against_the_top_on_the_structures_mesh": -1.42, "parting_C8–H10_Å": 2.71, "forming_H10–O16_Å": 0.98, "bonded": "O to 2 Rh (×2); C to 1 Rh (×4)"}}, "at_the_top": {"bonds_to_the_slab_Å": {"O1–Rh(s)": [2.04, 2.12], "C4–Rh(s)": [2.14], "C6–Rh(s)": [2.27], "C14–Rh(s)": [2.13], "O16–Rh(s)": [1.97, 1.98]}, "own_bonds_Å": {"O1–C2": 1.45, "C2–C4": 1.52, "C4–C6": 1.47, "C6–C8": 1.45, "C8–C11": 1.51, "C2–C14": 1.52, "C11–C14": 1.52, "H10–O16": 1.2}, "bader_charge_e": -1.12, "bader_charges_e": {"O1": -0.9, "C2": 0.45, "C4": -0.11, "C6": -0.08, "C8": -0.14, "C11": 0.02, "C14": -0.1, "O16": -0.86}, "work_function_eV": {"clean": 5.15, "with_it": 4.62}, "d_band_centre_of_the_bonded_atoms_when_clean_eV": -1.69, "largest_move_of_a_slab_atom_Å": 0.16, "wavenumbers_cm-1": "1510i 91 122 175 205 239 269 323 353 371 394 436 439 485 539 564 611 771 775 809 845 870 899 929 937 960 999 1048 1056 1105 1140 1179 1198 1225 1245 1253 1275 1294 1335 1352 1383 2773 2820 2854 2919 2930 2939 3001", "structure_Å": "O1 0.00 0.00 1.60; C2 -0.36 -1.29 2.16; H3 -0.51 -1.15 3.25; C4 0.86 -2.14 1.83; H5 1.77 -1.87 2.39; C6 0.66 -3.59 1.70; H7 1.55 -4.20 1.92; C8 -0.59 -4.17 2.11; H9 -0.47 -4.82 3.00; H10 -1.02 -5.38 1.50; C11 -1.82 -3.30 2.10; H12 -2.66 -3.79 1.55; H13 -2.20 -3.20 3.14; C14 -1.59 -1.91 1.53; H15 -2.48 -1.27 1.70; O16 -1.65 -6.38 1.31; Rh(s) 1.13 -0.95 0.08; Rh(s) -1.05 0.81 0.05; Rh(s) 0.75 -3.53 -0.57; Rh(s) -1.38 -1.80 -0.59; Rh(s) -3.13 -6.04 0.06; Rh(s) -0.95 -7.75 0.07"}}, "run_times": ["a search for a fragment's poses with the learned potential PET-MAD (87 atoms): 669 s on 16 vCPUs (AMD EPYC).", "a search for a step's saddles with the learned potential PET-MAD (88 atoms): 2,304 s on 16 vCPUs (AMD EPYC).", "rev-vdW-DF2 search for a saddle and its ends in our DFT code, with the learned potential PET-MAD choosing the steps, 2 runs (88 atoms): 432 to 802 s each on 16 vCPUs (AMD EPYC, Intel Xeon).", "rev-vdW-DF2 relaxation of a slab in our DFT code (72 atoms): 34 s on 16 vCPUs (AMD EPYC).", "rev-vdW-DF2 single point on a slab in our DFT code, with a search for lower electronic states, 3 runs (72 to 88 atoms): 25 to 383 s each on 16 vCPUs (AMD EPYC).", "r²SCAN+rVV10 single point on a slab in our DFT code, with a search for lower electronic states, 2 runs (72 to 88 atoms): 122 to 178 s each on 16 vCPUs (AMD EPYC).", "optB88-vdW single point on a slab in our DFT code, with a search for lower electronic states, 2 runs (72 to 88 atoms): 38 to 62 s each on 16 vCPUs (AMD EPYC).", "RPBE single point on a slab in our DFT code, with a search for lower electronic states, 2 runs (72 to 88 atoms): 29 to 65 s each on 16 vCPUs (AMD EPYC, Intel Xeon).", "searches for saddles and their ends with a learned potential, and not DFT (88 atoms): 22 s on one shared H100.", "rev-vdW-DF2 force constants of an adsorbate by finite differences in our DFT code, 3 runs (88 atoms): 806 to 1,040 s each on 16 vCPUs (AMD EPYC, Intel Xeon)."]}